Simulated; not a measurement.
{"formula": "C12H16N2O5S", "space_group": "P-1", "property": "orbital make-up of the electronic states", "method": {"name": "r²SCAN+rVV10, with Löwdin's projections of the states", "program": "our DFT code", "known_error": "In our tests on 61 crystals, our DFT code and VASP agreed within 0.05 eV on a centre and 1 point on a share nine times in ten, but another choice of orbitals often changes a share by 10 to 60% of itself, and typically moves a centre by 0.1 eV, or by 0.3 for an early metal's d and 0.7 for a metal's p."}, "notes": ["Our DFT code projects the states on free atoms' orbitals, made orthogonal by Löwdin's method, and our own script averages over energy, so counts and shares are approximate.", "A shell's centre is the mean energy of the middle 80% of its filled states, over all its element's atoms, and its marks are the means around their 10% and 90% points. Its count includes its share of the bonds, so a formally empty shell has one too.", "Energies are from the valence-band top, and states are counted down to −12 eV. A shell may have gaps between its marks, so its centre is a mean and needn't be a level. Weight in a distant band can pull a mark far out, and the centre too.", "The shares of the highest filled and the lowest empty state are means over any states that are degenerate with them. Those within 0.3 eV can differ, since a flatter band nearby can outweigh that state.", "The rest of the states lies in shells that aren't named, such as most elements' outer s, or in no orbital, as between the atoms.", "The remaining notes are on the crystal's structure and ground state.", "In a crystal of molecules, the gap in r²SCAN+rVV10 was typically 35 to 45% narrower than by G₀W₀ in our tests."], "caution": "Some of these results are doubtful; see the notes after them.", "values": {"filled_shells": {"C 2p": {"electrons_per_atom": 2.8, "centre_eV": -4.38, "lower_mark_eV": -9.0, "upper_mark_eV": -1.0}, "H 1s": {"electrons_per_atom": 0.6, "centre_eV": -5.15, "lower_mark_eV": -9.6, "upper_mark_eV": -1.9}, "O 2p": {"electrons_per_atom": 4.8, "centre_eV": -3.05, "lower_mark_eV": -7.1, "upper_mark_eV": -0.5}, "N 2p": {"electrons_per_atom": 4.0, "centre_eV": -4.52, "lower_mark_eV": -9.2, "upper_mark_eV": -0.3}, "S 3p": {"electrons_per_atom": 1.6, "centre_eV": -6.94, "lower_mark_eV": -10.4, "upper_mark_eV": -3.8}}, "shares_within_0.3_eV_of_the_valence_band_top_percent": {"N 2p": 36, "O 2p": 30, "C 2p": 26, "H 1s": 7, "the rest": 2}, "shares_within_0.3_eV_of_the_conduction_band_bottom_percent": {"C 2p": 76, "O 2p": 15, "N 2p": 2, "S 3p": 2, "H 1s": 1, "the rest": 5}, "shares_of_the_highest_filled_state_percent": {"N 2p": 46, "O 2p": 28, "C 2p": 14, "H 1s": 10, "the rest": 2}, "shares_of_the_lowest_empty_state_percent": {"C 2p": 75, "O 2p": 16, "N 2p": 2, "S 3p": 2, "H 1s": 1, "the rest": 5}}, "structure": {"cell": {"a": 7.909, "b": 9.192, "c": 10.525, "alpha": 113.65, "beta": 105.85, "gamma": 93.99}, "sites": [["C", "2i", 0.0644, 0.2858, 0.4568], ["C", "2i", 0.1012, 0.2381, 0.5691], ["C", "2i", 0.133, 0.4688, 0.3487], ["C", "2i", 0.1799, 0.4154, 0.4677], ["C", "2i", 0.2037, 0.8106, 0.1699], ["C", "2i", 0.2549, 0.3198, 0.6913], ["C", "2i", 0.2386, 0.9695, 0.0336], ["C", "2i", 0.3009, 0.1196, 0.1795], ["C", "2i", 0.3343, 0.4948, 0.59], ["C", "2i", 0.3218, 0.9458, 0.3126], ["C", "2i", 0.3727, 0.4472, 0.7023], ["C", "2i", 0.4227, 0.0831, 0.2982], ["H", "2i", 0.0112, 0.1397, 0.5635], ["H", "2i", 0.0547, 0.7757, 0.6392], ["H", "2i", 0.0884, 0.7326, 0.9534], ["H", "2i", 0.0986, 0.3911, 0.9338], ["H", "2i", 0.1374, 0.988, 0.9506], ["H", "2i", 0.2046, 0.6283, 0.2882], ["H", "2i", 0.1833, 0.1577, 0.2087], ["H", "2i", 0.2325, 0.9919, 0.3766], ["H", "2i", 0.3089, 0.5111, 0.0112], ["H", "2i", 0.3511, 0.9398, -0.0077], ["H", "2i", 0.3693, 0.2177, 0.1666], ["H", "2i", 0.4236, 0.594, 0.5966], ["H", "2i", 0.4126, 0.8911, 0.3704], ["H", "2i", 0.4926, 0.5088, 0.7973], ["H", "2i", 0.4699, 0.1898, 0.4045], ["H", "2i", 0.4585, 0.9518, 0.7307], ["O", "2i", -0.0033, 0.4024, 0.2417], ["O", "2i", 0.1393, 0.6788, 0.1661], ["O", "2i", 0.1869, 0.1102, 0.7869], ["O", "2i", 0.2492, 0.5932, 0.3705], ["O", "2i", 0.4906, 0.2901, 0.9012], ["N", "2i", 0.1614, 0.8311, 0.0487], ["N", "2i", 0.2349, 0.3964, 0.9664], ["S", "2i", 0.2978, 0.2671, 0.8399]], "relaxed_in": "r²SCAN+rVV10", "starting_structure": "a measured one from the Crystallography Open Database"}, "ground_state": {"method": "r²SCAN+rVV10", "program": "our DFT code", "energy_above_hull_meV_per_atom": 167, "magnetic_order": "none"}, "notes_on_the_results": {"notes": ["What a shell has below the lowest energy that is counted, as in the 2s bands of N, O and F, is left out, so its count can be short. That limit may run through a band here, so the marks and centres of S 3p may depend on it.", "The remaining notes are on the crystal's structure and ground state.", "Its volume ends 6% smaller than in the measured structure from which it began. The calculation leaves out thermal and zero-point expansion."]}, "run_times": {"this_property": ["Our DFT code, r²SCAN+rVV10 single point with density of states (72 atoms, 36 k-points, 336-point k-mesh for the density of states): 2.8 min on 16 vCPUs (AMD EPYC)."]}}